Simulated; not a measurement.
{"formula": "Zr5Sn3", "space_group": "P6_3/mcm", "property": "relaxed structure and ground state", "method": {"name": "rev-vdW-DF2", "program": "VASP 6.6.1", "in_general": "The crystal is relaxed with density functional theory in VASP, a plane-wave PAW code, using rev-vdW-DF2, a nonlocal van der Waals functional, with spin. DFT starts from a learned potential's guess (PET-MAD or PET-OMat) where that lies near the starting structure, and from the starting structure too where the guess goes far. A few collinear magnetic orders are tried wherever a moment survives, and the relaxation keeps the starting symmetry unless such an order lowers it. All this is at 0 K, for perfectly ordered crystals, without zero-point energy, spin–orbit coupling or a Hubbard U. VASP gives the energies, forces and stresses, and our own optimiser moves the atoms and the cell, with the stress corrected for the finite cutoff."}, "values": {"volume_Å3_per_atom": 22.49, "density_g_per_cm3": 7.5, "formation_energy_eV_per_atom": -0.593, "band_gap_eV": 0.0, "magnetic_order": "none"}, "structure": {"cell": {"a": 8.487, "c": 5.769}, "sites": [["Zr", "4d", "1/3", "2/3", 0], ["Zr", "6g", 0.2474, 0, 0.25], ["Sn", "6g", 0.6085, 0, 0.25]], "relaxed_in": "rev-vdW-DF2", "starting_structure": "a calculated one from the Materials Project", "before_relaxation": {"space_group": "P6_3/mcm", "cell": {"a": 8.524, "c": 5.798}, "sites": [["Zr", "4d", "1/3", "2/3", 0], ["Zr", "6g", 0.2493, 0, 0.25], ["Sn", "6g", 0.6092, 0, 0.25]]}}, "notes_on_the_results": {"notes": ["Relaxed Zr₅Sn₃: space group P6_3/mcm, 16 atoms in the primitive cell, 22.49 Å³ per atom, 7.50 g/cm³", "Neighbours: Zr1 has 8 Zr (2 at 2.88 and 6 at 3.56 Å) and 6 Sn at 2.99 Å. Zr2 has 5 Sn (2 at 2.91, 1 at 3.06 and 2 at 3.13 Å) and 10 Zr (4 at 3.56, 4 at 3.57 and 2 at 3.64 Å). Sn has 9 Zr at 2.91 to 3.13 Å and 2 Sn at 3.42 Å.", "Formation energy: −0.593 eV per atom, from hcp Zr (space group P6_3/mmc) and grey Sn (space group Fd-3m).", "Magnetism: no moments. No lower state came from starting with parallel spins.", "Band gap (rev-vdW-DF2): none, so it is a metal. The density of states at the Fermi level, averaged over about 0.1 eV, is 0.54 per eV per atom."]}, "run_times": {"this_calculation": ["VASP, rev-vdW-DF2 single point, 4 runs (16 atoms): from 93 s (96 k-points, light settings) to 4.6 min (96 k-points, spin-polarised, light settings) on 32 vCPUs (AMD EPYC), summing to 11 min.", "The learned potential PET-OMat, finite-difference Hessian to precondition DFT's relaxation (16 atoms): 12 s on 4 vCPUs (AMD EPYC).", "VASP, rev-vdW-DF2 relaxation (16 atoms, 80 k-points, 4 steps): 7.0 min on 32 vCPUs (Intel Xeon).", "VASP, rev-vdW-DF2 single point with band energies (16 atoms, 175 k-points, bands at 64 k-points): 12 min on 32 vCPUs (AMD EPYC).", "Together these used 16 vCPU-hours."]}}